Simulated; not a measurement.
{"formula": "ZrAl4C4", "space_group": "P-3m1", "property": "Raman spectrum", "method": {"name": "harmonic modes at Γ, from force constants by perturbation theory in r²SCAN", "program": "The DFT code, with our own scripts for the modes and their symmetries", "known_error": "In our tests on 8 metals, half of 23 measured Raman lines were met within 2.1%, but three were 13 to 15% off."}, "notes": ["Only a few kinds of bond are examined in naming a mode's motion, so it may also stretch others.", "The lines' areas aren't calculated.", "The k-points can move a metal's low modes far: in our tests a denser mesh raised one by half in one metal, and made a large imaginary one real in another."], "caution": "Some of these results are doubtful; see the notes after them.", "structure": {"cell": {"a": 3.34, "c": 21.992}, "sites": [["Zr", "2d", "1/3", "2/3", 0.0618], ["Al", "2c", 0, 0, 0.1662], ["Al", "2c", 0, 0, 0.3519], ["Al", "2d", "1/3", "2/3", 0.5452], ["Al", "2d", "1/3", "2/3", 0.7314], ["C", "1a", 0, 0, 0], ["C", "1b", 0, 0, 0.5], ["C", "2c", 0, 0, 0.2542], ["C", "2d", "1/3", "2/3", 0.6323], ["C", "2d", "1/3", "2/3", 0.8747]], "relaxed_in": "r²SCAN", "starting_structure": "a calculated one from the Materials Project"}, "values": {"lines_allowed_by_symmetry": 16, "strongest_line_cm-1": null, "strongest_line_percent_of_area": null, "strongest_line_efficiency_1e-9_per_cm_per_sr": null, "total_efficiency_1e-9_per_cm_per_sr": null, "lines": [{"frequency_cm-1": 93, "symmetry": "Eg", "kinetic_energy_and_motion": "Al 62%, C 24%"}, {"frequency_cm-1": 135, "symmetry": "Eg", "kinetic_energy_and_motion": "Zr 73%, Al 19%"}, {"frequency_cm-1": 159, "symmetry": "A1g", "kinetic_energy_and_motion": "Al 70%, C 15%"}, {"frequency_cm-1": 216, "symmetry": "Eg", "kinetic_energy_and_motion": "Al 74%"}, {"frequency_cm-1": 266, "symmetry": "Eg", "kinetic_energy_and_motion": "Al 86%"}, {"frequency_cm-1": 266, "symmetry": "A1g", "kinetic_energy_and_motion": "Zr 60%, Al 32%"}, {"frequency_cm-1": 288, "symmetry": "Eg", "kinetic_energy_and_motion": "Al 86%"}, {"frequency_cm-1": 349, "symmetry": "A1g", "kinetic_energy_and_motion": "Al 87%"}, {"frequency_cm-1": 412, "symmetry": "A1g", "kinetic_energy_and_motion": "Al 56%, C 28%, Zr 16%"}, {"frequency_cm-1": 489, "symmetry": "A1g", "kinetic_energy_and_motion": "Al 78%, C 22%"}, {"frequency_cm-1": 502, "symmetry": "Eg", "kinetic_energy_and_motion": "C 84%, Al 16%; stretches Al–C"}, {"frequency_cm-1": 568, "symmetry": "A1g", "kinetic_energy_and_motion": "C 62%, Al 38%"}, {"frequency_cm-1": 717, "symmetry": "Eg", "kinetic_energy_and_motion": "C 72%, Al 28%; stretches Al–C"}, {"frequency_cm-1": 735, "symmetry": "Eg", "kinetic_energy_and_motion": "C 71%, Al 29%; stretches Al–C"}, {"frequency_cm-1": 779, "symmetry": "A1g", "kinetic_energy_and_motion": "C 84%, Al 16%; stretches Al–C"}, {"frequency_cm-1": 869, "symmetry": "A1g", "kinetic_energy_and_motion": "C 76%, Al 24%; stretches Al–C"}], "optical_modes_by_where_symmetry_allows_them": {"Raman": "8A1g + 8Eg", "infrared": "9A2u + 9Eu"}}, "ground_state": {"method": "r²SCAN", "program": "dft", "energy_above_hull_meV_per_atom": 18, "magnetic_order": "none"}, "notes_on_the_results": {"notes": ["In r²SCAN the crystal has no gap, so any laser would be in resonance.", "A separate calculation of its harmonic spectrum, by frozen waves, found no imaginary mode at its own wavevectors."]}, "run_times": {"this_property": ["r²SCAN DFPT Γ-point phonons with their ground state (18 atoms, 450 k-points): 26 min on 16 vCPUs (Intel Xeon)."]}}